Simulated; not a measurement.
{"formula": "KBi2CuS4", "space_group": "Cmc2_1", "property": "point defect", "of": {"defect": "Bi vacancy", "site": ["Bi", "4a", 0, 0.3493, 0.2098]}, "method": {"name": "r²SCAN supercell at one k-point, searched from several starting structures in PBEsol, corrected for its size, and set against HSE06's band edges", "program": "VASP 6.6.1, with our DFT code for the band edges and the permittivity, and pydefect 0.10.1 for the correction", "known_error": "This sort of defect wasn't checked systematically, but donors' levels deeper than 0.1 eV were 0.4 eV from measured ones on average, and anion vacancies' 0.6 eV, and localised holes were up to 0.8 eV too deep; formation energies were 0.5 eV off for Schottky and Frenkel pairs, nearly all in halides, and a like calculation of neutral oxygen vacancies was 0.8 eV off."}, "notes": ["Only the nearest neighbours are listed, so longer bonds may be left out.", "The remaining notes are on the crystal's structure and ground state.", "The ground state's two gaps alone don't show whether spin–orbit coupling has inverted the bands.", "r²SCAN puts Cu's and Ag's filled d levels too high, so such a compound's gap is typically 0.6 to 1.1 eV too narrow, and can close.", "With spin–orbit coupling a gap in r²SCAN is usually too narrow, unless the bands are inverted, so it needn't be nearer the real one than the gap without."], "caution": "Some of these results are doubtful; see the notes after them.", "values": {"host_band_gap_eV": 1.5, "stable_charges": [1, -2, -3], "further_charges_may_be_stable": true, "transition_levels": [{"charges": "+1/-2", "above_valence_band_eV": 0.42, "below_conduction_band_eV": 1.08}, {"charges": "-2/-3", "above_valence_band_eV": 0.48, "below_conduction_band_eV": 1.02, "kind": "hole localised at the defect"}], "formation_energy_with_fermi_level_at_valence_band_top_eV": {"+1": 1.97, "-1": 2.89, "-2": 3.22, "-3": 3.7}, "formation_energy_with_fermi_level_in_mid_gap_eV": 1.45, "growth_for_these_energies": {"favours_the_defect": "most", "chemical_potentials_from_elements_at_0_K_eV": {"Bi": -0.17}, "in_equilibrium_with": ["solid BiCuS₂ from the Materials Project", "solid KBiS₂ from the Materials Project", "solid Cu₃S₂ (structure by analogy)", "solid K₂Bi₈S₁₃ (structure by analogy)"]}, "opposite_growth": {"chemical_potentials_from_elements_at_0_K_eV": {"Bi": -0.07}, "in_equilibrium_with": ["elemental Cu", "solid BiCuS₂ from the Materials Project", "solid KBiS₂ from the Materials Project", "solid K₂Bi₈S₁₃ (structure by analogy)"], "adds_to_formation_energy_eV": 0.1}, "unpaired_electrons": {"+1": 0, "-2": 1, "-3": 0}, "capture_of_a_carrier": {"charge_before": -2, "captures": "electron", "zero_phonon_line_eV": 1.02, "relaxation_energy_eV": 0.41, "mean_phonon_energy_meV": 20, "huang_rhys_factor": 20.1, "classical_barrier_to_nonradiative_capture_eV": 0.23, "emission_peak_if_radiative_eV": 0.61, "emission_width_at_300_K_eV": 0.35}}, "structure": {"cell": {"a": 4.022, "b": 13.821, "c": 14.33}, "sites": [["K", "4a", 0, 0.1112, 0], ["Bi", "4a", 0, 0.3493, 0.2098], ["Bi", "4a", 0, 0.3817, 0.827], ["Cu", "4a", 0, 0.1486, 0.5262], ["S", "4a", 0, 0.0158, 0.78], ["S", "4a", 0, 0.2546, 0.373], ["S", "4a", 0, 0.2671, 0.6431], ["S", "4a", 0, 0.4289, 0.0065]], "relaxed_in": "r²SCAN", "starting_structure": "a measured one from the Crystallography Open Database"}, "ground_state": {"method": "r²SCAN", "program": "our DFT code", "energy_above_hull_meV_per_atom": 1, "magnetic_order": "none"}, "notes_on_the_results": {"notes": ["Charges from +3 to −3 were calculated, in a supercell of 80 atoms whose images lie 12.2 Å apart. There, at one mean-value k-point, away from Γ, VASP relaxed 37 defect structures with PBEsol, and then, with r²SCAN, the best at each charge that the defect held. A relaxation stops, often at its first step in the second functional, once it is predicted to gain under 4 meV more in the first or 8 meV in the second, and that gain is counted. One that runs out of steps may have up to 50 meV left. The size correction (after Kumagai and Oba) uses a static permittivity of 30 to over 200 by axis. Of two sites it is on the one that is lowest at a charge of −3, by 0.06 eV in PBEsol. Its other charges were started only there, and on another site its levels may differ.", "Aligned by the mean electrostatic potential, HSE06's valence-band top lies 0.61 eV below r²SCAN's, and its conduction-band bottom 0.01 eV above r²SCAN's, whose gap is 0.87 eV with the supercell's settings. These values leave out spin–orbit coupling, which narrows the ground state's gap by 0.58 eV. Unless it is said below, a deep level stays put while those edges move, so its depth changes by that edge's shift.", "The level (+1/−2) is where those two charges cross, but the charge 0 may be stable between them, since its hole might trap itself in so polar a crystal, and no distortion that would trap it was calculated. The charge of +1 may not be stable at all, since the state at a charge of 0 may lie lower. At the level (−2/−3) the hole is localised on a single Cu (one with 4 S neighbours). Its energy is taken from the orbital that it empties, in the distorted cell with that orbital filled, since r²SCAN would spread it out, and moves with the valence-band top from r²SCAN to HSE06.", "At a charge of −3, its 6 nearest S (at first 2.68 to 3.11 Å away) move by up to 0.2 Å outwards and 0.1 Å inwards. At a charge of +1, one S atom nearby moves 2.2 Å, into the empty site, and then has 2 S at 2.09 Å. At a charge of −2 the defect has the localised hole. 58% of its orbital is on one Cu, with 25% in all on three S nearby. The Cu's 4 bonds to S, of 2.36 to 2.42 Å, change by between −0.09 and +0.05 Å.", "At a charge of −1 it or the atoms near it can rearrange, but the best such structure that was found misses being stable by 0.09 eV where it comes nearest: its 6 nearest S (at first 2.68 to 3.11 Å away) move by up to 0.2 Å outwards and 0.6 Å inwards, and two S have formed a bond of 2.17 Å.", "At a charge of −2 the defect can capture an electron from the conduction-band bottom, which frees 1.02 eV. The atoms then move, by 4.3 amu^½ Å in mass-weighted distance, and give 0.41 eV to phonons, so the emission peaks at 0.61 eV. Of that relaxation, 0.18 eV is the correction for the cell's size, mostly for the ions' polarisation beyond it. The motion and its forces are only those within the cell. By the forces that set off that motion, the phonons' mean energy is 20 meV, and so the Huang–Rhys factor is 20. That makes the band 0.21 eV wide at half its height in the cold, and 0.35 eV at 300 K. The two states' parabolas cross 0.23 eV up, which is the classical barrier to capture without light. Any error in HSE06's gap passes into these energies. Stiff modes rule the phonons' mean energy, so the Huang–Rhys factor is a lower bound. In our tests in GaN, this method's emission peaks were 0.15 to 0.9 eV too low.", "At a charge of +1 at least one starting structure didn't settle, or rearranged the whole cell, and is left out. At a charge of −1 or above, the vacancy's holes can bond the anions around it in many ways. So further starting structures brought those anions together, or moved one towards the empty site. The most promising new structures, if any, were also relaxed in r²SCAN, and count where it finds them clearly lower. A still lower one isn't ruled out.", "These further numbers aren't settled. A state at a charge of 0 isn't counted, since this method can't put a further, loosely held hole on the same footing as the trapped first one. If it is counted, then by r²SCAN's own states, at +3, +2, +1, 0, −1, −2 and −3, without the trapped one, (0/−1) lies 0.10 eV inside the valence band, and (+1/−3) lies 0.43 eV above the valence-band top.", "With the Fermi level less than 0.27 eV below the conduction-band bottom its energy is below zero, so it would form until it had pushed the Fermi level back."]}, "run_times": {"this_property": ["Our DFT code, r²SCAN single point (16 atoms, 24 k-points): 19 s on 4 vCPUs (AMD EPYC).", "Our DFT code, HSE06 single point (16 atoms, 40 k-points): 87 s on 32 vCPUs (AMD EPYC).", "Our DFT code, r²SCAN single point with band energies (16 atoms, 54 k-points, bands at 4 k-points): 24 s on 4 vCPUs (AMD EPYC).", "Our DFT code, r²SCAN DFPT Γ-point phonons, permittivity and Born charges with their ground state (16 atoms, 80 k-points, 363-point k-mesh for the density and further k-points of its own for the field's response): 12 s on one H100 GPU.", "Our DFT code, r²SCAN DFPT Γ-point phonons with their ground state (16 atoms, 240 k-points): 2.5 min on 16 vCPUs (AMD EPYC).", "pydefect, finite-size charge corrections, 53 runs: 2 to 10 s each on 4 vCPUs (AMD EPYC), summing to 3.6 min.", "Its runs, timed or not, include those on the perfect crystal, and any on an element, but not those behind its hull of competing phases."]}}